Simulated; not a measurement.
{"formula": "Ba2MgTaO6", "space_group": "Fm-3m", "property": "Bader charges", "method": {"name": "r²SCAN, with Bader's analysis of the density", "program": "our DFT code", "known_error": "In our tests on over 100 crystals, our DFT code's and VASP's mean charges of an element differed by 0.01 e in the median, and by about 0.3 e at most, in perchlorates, where our DFT code's match a calculation with all the electrons."}, "notes": ["A Bader charge is not an oxidation state: in a salt it's usually smaller, and in an alloy it also counts how the atoms share the space.", "Our own script averages the atoms' charges, and gives any maximum of the density on a bond between two like atoms of a non-metal or metalloid to those atoms.", "Electrons between the atoms, as in an electride, count as an atom's unless the density has a maximum there.", "The values leave out spin–orbit coupling.", "The remaining notes are on the crystal's structure and ground state.", "r²SCAN can give a metal moments that are too large, or that the real one lacks, and can choose the wrong order."], "caution": "The crystal's structure or ground state is in some doubt; see the notes after the results.", "structure": {"cell": {"a": 8.199}, "sites": [["Ba", "8c", 0.25, 0.25, 0.25], ["Mg", "4a", 0, 0, 0], ["Ta", "4b", 0.5, 0.5, 0.5], ["O", "24e", 0.2572, 0, 0]], "relaxed_in": "r²SCAN", "starting_structure": "a calculated one from the Alexandria database"}, "values": {"mean_charges_e": {"Ba": 1.59, "Mg": 1.76, "Ta": 2.96, "O": -1.32}, "mean_basin_volumes_Å3": {"Ba": 21.6, "Mg": 4.7, "Ta": 8.8, "O": 13.5}}, "ground_state": {"method": "r²SCAN", "program": "our DFT code", "energy_above_hull_meV_per_atom": 77, "magnetic_order": "ferromagnetic"}, "notes_on_the_results": {"notes": ["The remaining notes are on the crystal's structure and ground state.", "The crystal's carriers and moments are those of holes in its anions' p bands. A functional without exact exchange spreads such holes too far, and so can a hybrid on the same symmetric structure. A real crystal would probably trap them, on single anions or in bonds between two, and not be a magnetic metal."]}, "run_times": {"this_property": ["Our DFT code, r²SCAN single point with Bader charges (10 atoms, 9×9×9 k-mesh, spin-polarised): 33 s on 4 vCPUs (AMD EPYC)."]}}